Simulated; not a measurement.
{"formula": "MnNiCu2", "space_group": "P4/mmm", "property": "orbital make-up of the electronic states", "method": {"name": "r²SCAN, with Löwdin's projections of the states", "program": "our DFT code", "known_error": "In our tests on 61 crystals, our DFT code and VASP agreed within 0.05 eV on a centre and 1 point on a share nine times in ten, but another choice of orbitals often changes a share by 10 to 60% of itself, and typically moves a centre by 0.1 eV, or by 0.3 for an early metal's d and 0.7 for a metal's p."}, "notes": ["Our DFT code projects the states on free atoms' orbitals, made orthogonal by Löwdin's method, and our own script averages over energy, so counts and shares are approximate.", "A shell's centre is the mean energy of the middle 80% of its filled states, over all its element's atoms, and its marks are the means around their 10% and 90% points. Its count includes its share of the bonds, so a formally empty shell has one too.", "Energies are from the Fermi level, and states are counted down to −12 eV. A shell may have gaps between its marks, so its centre is a mean and needn't be a level. Weight in a distant band can pull a mark far out, and the centre too.", "Densities of states are of both spins, and are converged to about 5%, except beside narrow peaks and in dips. Those at the Fermi level are averaged over about 0.1 eV, so beside a steep edge they take in its tail.", "The remaining notes are on the crystal's structure and ground state.", "r²SCAN can give a metal moments that are too large, or that the real one lacks, and can choose the wrong order."], "caution": "Some of these results are doubtful; see the notes after them.", "values": {"filled_shells": {"Mn 3d": {"electrons_per_atom": 5.6, "centre_eV": -3.29, "lower_mark_eV": -5.2, "upper_mark_eV": -1.5}, "Ni 3d": {"electrons_per_atom": 8.9, "centre_eV": -2.06, "lower_mark_eV": -4.1, "upper_mark_eV": -1.0}, "Cu 3d": {"electrons_per_atom": 9.7, "centre_eV": -3.43, "lower_mark_eV": -4.8, "upper_mark_eV": -2.0}}, "states_at_the_fermi_level_per_eV_per_atom": 0.24, "mean_states_per_eV_per_atom_in_ranges_from_the_fermi_level": {"−1.5 to 0 eV": 0.73, "−0.3 to 0 eV": 0.23, "0 to 0.3 eV": 0.27, "0 to 1.5 eV": 0.63}, "shares_at_the_fermi_level_percent": {"Ni 3d": 17, "Cu 3d": 15, "Mn 3d": 14, "the rest": 55}, "states_at_the_fermi_level_per_eV_per_atom_of_its_element": {"Mn 3d": 0.13, "Ni 3d": 0.17, "Cu 3d": 0.07}}, "structure": {"cell": {"a": 3.583, "c": 3.701}, "sites": [["Mn", "1a", 0, 0, 0], ["Ni", "1c", 0.5, 0.5, 0], ["Cu", "2e", 0, 0.5, 0.5]], "relaxed_in": "r²SCAN", "starting_structure": "a calculated one from the Alexandria database"}, "ground_state": {"method": "r²SCAN", "program": "our DFT code", "energy_above_hull_meV_per_atom": 58, "magnetic_order": "ferromagnetic"}, "notes_on_the_results": {"notes": ["Within 1.5 eV of the Fermi level the density of states, per eV and atom and averaged over about 0.1 eV, is highest (2.14) at the lower end of that range. Within 1.5 eV of the Fermi level it is lowest (0.23) at −0.15 eV.", "The rest of the states lies in shells that aren't named, such as most elements' outer s, or in no orbital, as between the atoms. At the Fermi level it is so large that the named shells are a poor description. Most metals' empty p shells aren't projected on, so their neighbours' counts and shares take in part of that weight."]}, "run_times": {"this_property": ["Our DFT code, r²SCAN single point with density of states (4 atoms, 10×10×10 k-mesh, 18×18×18 k-mesh for the density of states, spin-polarised): 67 s on 4 vCPUs (Intel Xeon)."]}}